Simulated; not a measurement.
{"formula": "C16H18Cu4I4N6", "space_group": "P-1", "property": "orbital make-up of the electronic states", "method": {"name": "r²SCAN+rVV10, with Löwdin's projections of the states", "program": "our DFT code", "known_error": "In our tests on 61 crystals, our DFT code and VASP agreed within 0.05 eV on a centre and 1 point on a share nine times in ten, but another choice of orbitals often changes a share by 10 to 60% of itself, and typically moves a centre by 0.1 eV, or by 0.3 for an early metal's d and 0.7 for a metal's p."}, "notes": ["Our DFT code projects the states on free atoms' orbitals, made orthogonal by Löwdin's method, and our own script averages over energy, so counts and shares are approximate.", "A shell's centre is the mean energy of the middle 80% of its filled states, over all its element's atoms, and its marks are the means around their 10% and 90% points. Its count includes its share of the bonds, so a formally empty shell has one too.", "What a shell has below the lowest energy that is counted, as in the 2s bands of N, O and F, is left out, so its count can be short.", "Energies are from the valence-band top, and states are counted down to −12 eV. A shell may have gaps between its marks, so its centre is a mean and needn't be a level. Weight in a distant band can pull a mark far out, and the centre too.", "The shares of the highest filled and the lowest empty state are means over any states that are degenerate with them. Those within 0.3 eV can differ, since a flatter band nearby can outweigh that state.", "The rest of the states lies in shells that aren't named, such as most elements' outer s, or in no orbital, as between the atoms. Most metals' empty p shells aren't projected on, so their neighbours' counts and shares take in part of that weight.", "These states are calculated without spin–orbit coupling, which would split I 5p.", "The remaining notes are on the crystal's structure and ground state.", "r²SCAN binds monovalent Cu in halides too weakly against divalent Cu and the metal, by 0.3 to 0.5 eV for each Cu atom in our tests against measurement. So it makes the real CuCl, CuBr and CuI unstable, and halides with less Cu too stable.", "r²SCAN+rVV10 puts Cu's and Ag's filled d levels too high, so such a compound's gap is typically 0.6 to 1.1 eV too narrow, and can close."], "structure": {"cell": {"a": 7.651, "b": 7.549, "c": 11.117, "alpha": 104.32, "beta": 104.78, "gamma": 96.83}, "sites": [["Cu", "2i", 0.0096, 0.4228, 0.0908], ["Cu", "2i", 0.1345, 0.7925, 0.209], ["C", "2i", 0.1565, 0.1192, 0.4471], ["C", "2i", 0.1765, 0.2811, 0.5537], ["C", "2i", 0.2189, 0.7431, 0.7435], ["C", "2i", 0.2787, 0.8704, 0.6678], ["C", "2i", 0.2931, 0.8353, 0.8856], ["C", "2i", 0.4353, 0.9891, 0.1473], ["C", "2i", 0.464, 0.9605, 0.9334], ["C", "2i", 0.4877, 0.9317, 0.7088], ["N", "2i", 0.1405, 0.9913, 0.36], ["N", "2i", 0.2017, 0.7955, 0.9649], ["N", "2i", 0.2742, 0.8722, 0.0969], ["H", "2i", 0.0693, 0.7004, 0.7168], ["H", "2i", 0.1644, 0.4011, 0.5157], ["H", "2i", 0.0717, 0.2619, 0.6027], ["H", "2i", 0.2158, 0.9933, 0.6853], ["H", "2i", 0.2305, 0.7985, 0.5638], ["H", "2i", 0.275, 0.6153, 0.7239], ["H", "2i", 0.3133, 0.3078, 0.6236], ["H", "2i", 0.4488, 0.1882, 0.3216], ["H", "2i", 0.4715, 0.9655, 0.338], ["I", "2i", 0.2128, 0.3296, 0.9268], ["I", "2i", 0.2804, 0.5415, 0.3122]], "relaxed_in": "r²SCAN+rVV10", "starting_structure": "a measured one from the Crystallography Open Database"}, "values": {"filled_shells": {"Cu 3d": {"electrons_per_atom": 9.8, "centre_eV": -1.23, "lower_mark_eV": -3.1, "upper_mark_eV": -0.3}, "C 2p": {"electrons_per_atom": 2.6, "centre_eV": -6.44, "lower_mark_eV": -9.6, "upper_mark_eV": -3.6}, "N 2p": {"electrons_per_atom": 3.3, "centre_eV": -5.82, "lower_mark_eV": -9.1, "upper_mark_eV": -2.9}, "H 1s": {"electrons_per_atom": 0.6, "centre_eV": -6.41, "lower_mark_eV": -9.7, "upper_mark_eV": -3.8}, "I 5p": {"electrons_per_atom": 5.5, "centre_eV": -2.27, "lower_mark_eV": -3.9, "upper_mark_eV": -0.3}}, "shares_within_0.3_eV_of_the_valence_band_top_percent": {"Cu 3d": 60, "I 5p": 30, "N 2p": 4, "C 2p": 1, "the rest": 4}, "shares_within_0.3_eV_of_the_conduction_band_bottom_percent": {"N 2p": 44, "C 2p": 40, "Cu 3d": 8, "I 5p": 3, "H 1s": 2, "the rest": 3}, "shares_of_the_highest_filled_state_percent": {"Cu 3d": 62, "I 5p": 29, "N 2p": 4, "C 2p": 2, "the rest": 4}, "shares_of_the_lowest_empty_state_percent": {"N 2p": 54, "C 2p": 32, "Cu 3d": 8, "I 5p": 2, "H 1s": 1, "the rest": 4}}, "ground_state": {"method": "r²SCAN+rVV10", "program": "our DFT code", "energy_above_hull_meV_per_atom": 229, "magnetic_order": "none"}, "run_times": {"this_property": ["Our DFT code, r²SCAN+rVV10 single point with density of states (48 atoms, 48 k-points, 384-point k-mesh for the density of states): 2.9 min on 16 vCPUs (AMD EPYC)."]}}